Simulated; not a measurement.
{"material": "amorphous SiO₂/largely crystalline HfO₂ with an oxide layer of 50% In and 50% Zr", "family": "dipole layers between amorphous silica and largely crystalline hafnia", "design": {"dopant": "Zr", "codopant": "In", "share": 50}, "added_cations_1e14_per_cm2": {"In": 3.63, "Zr": 3.63}, "method": "Learned potentials made this structure. NEP89 quenched the two films, and PET-MAD relaxed them, and then, with every mass set to 25 u, melted the middle of the stack at 5000 K, held it at 3200 K for 4.5 ps, cooled it to 1400 K in 9 ps and then to 100 K, and relaxed it. r²SCAN at 500 eV (PAW, Γ point, dipole correction) then relaxed it for up to 12 steps, towards 0.12 eV/Å. Atoms tagged 0 stayed where the potentials put them, and those tagged 2 moved as one body. The undoped stacks' and crystalline oxides' values were calculated beforehand in the DFT code, with the same PAW files. A threshold shift is the vacuum step of a blank, which is the same stack with a layer of HfO₂, less this stack's.", "check_against_measurements": "This method missed its check: for six elements, differences between mean shifts were 0.32 V off, where 0.25 was allowed and predicting no change gives 0.44. That supports a large change's direction, and not its size. The other quantities are unchecked. No measured shift was compared for In. No measured shift was compared for Zr.", "limits": "There is no silicon channel, gate metal or fixed charge, and the layer was put at the interface by hand. The potentials have no explicit long-range electrostatics. PET-MAD's energies favour large dipoles more than r²SCAN's do, so it probably exaggerates differences between layers. The slab's free faces can set its gap. The melt's height is fixed by an assumed volume for each oxide, which the added thickness mostly repeats.", "note": "This is one small glass. Its step scatters from glass to glass by 0.6 to 1.2 V, depending on the layer, so only the mean of many is a prediction. A state's shares are as the DFT code divides it among the atoms, and another division would give other shares.", "zero_of_the_shifts": "The blank only adds HfO₂ to HfO₂, which should shift nothing, yet its vacuum step lies 0.26 ± 0.05 V from that of the stack with no layer, for an unknown cause. So the zero of these shifts is unsure by about that much, and those from the blank were mostly more negative than the measured ones. This layer's mean shift is negative from the blank and positive from the stack with no layer, so the calculation doesn't show which way it moves a threshold.", "threshold_shift_of_all_cells_V": {"mean": -0.121, "standard_error": 0.066, "cells": 128, "mean_from_the_stack_with_no_layer": 0.144}, "r2SCAN": {"vacuum_step_hafnia_less_silica_eV": -1.175, "slab_gap_eV": 3.449, "highest_filled_state_shares": {"O": 0.95, "Si": 0.0, "Hf": 0.04, "In": 0.0, "Zr": 0.01}, "lowest_empty_state_shares": {"O": 0.51, "Si": 0.02, "Hf": 0.16, "In": 0.29, "Zr": 0.02}, "threshold_shift_V": -0.418, "largest_force_left_eV_per_angstrom": 0.098, "dopants": {"In": {"effective_coordination_number": 5.31, "oxygen_bond_angstrom": 2.17, "share_of_its_oxygens_on_Si": 0.4, "share_of_its_oxygens_on_Hf": 0.6}, "Zr": {"effective_coordination_number": 4.65, "oxygen_bond_angstrom": 2.049, "share_of_its_oxygens_on_Si": 0.33, "share_of_its_oxygens_on_Hf": 0.56}}, "Si_O_Si_bridges": 41, "oxygens_on_one_Si": 14, "O_O_bonds": 0}, "structure_from_the_learned_potentials": {"cell_angstrom": [10.5, 10.5, 29.0], "elements": "O O O Si O O Si O O Si Si Si O O Si Si O Si O Si O Si Si Si O O Si O Si O O O Si Si O O Si O O Si O O Si O O O O O O O O O O Si O Si Si O O Si O O O O O O O O Si O O O O O O O Hf Hf Hf Hf Hf Hf O Hf O Hf O O O O Hf O Hf O O O Hf O O Hf O O O O O O Hf Hf O O O O Hf Hf O O O O O O O O O O Hf O O O O O Hf Hf Hf Hf O Hf O Hf O O O O O Hf O O O In O O In O In In O O Zr O O O O O Zr Zr Zr O", "tags": "1001000010000011101111011111001000101000010000101111001100011000011101012112222121111112122211222211221111112121212121112122212122112222121212211111111111111111111111", "positions_angstrom": [[2.202, 9.908, 12.718], [1.394, 6.51, 7.358], [8.62, 4.161, 5.1], [10.041, 7.565, 10.959], [8.257, 10.079, 8.64], [5.277, 7.773, 5.572], [3.845, 8.242, 6.14], [9.301, 0.424, 6.539], [4.797, 8.437, 9.995], [4.896, 7.31, 8.851], [1.675, 0.043, 8.726], [8.517, 4.153, 8.228], [9.757, 8.275, 7.272], [2.667, 0.768, 7.689], [8.377, 9.905, 10.254], [6.715, 1.555, 10.66], [4.594, 4.139, 18.197], [6.628, 7.547, 6.426], [4.734, 5.913, 9.673], [2.03, 0.746, 11.768], [4.078, 2.32, 9.874], [4.187, 4.124, 16.579], [4.367, 3.67, 6.143], [5.701, 9.388, 10.913], [9.731, 9.159, 10.723], [8.811, 6.581, 11.517], [8.209, 5.046, 11.269], [0.42, 7.474, 12.302], [2.022, 5.938, 5.975], [6.277, 7.185, 7.993], [7.249, 8.892, 10.849], [3.202, 4.806, 6.009], [3.911, 0.792, 6.678], [8.727, 9.536, 7.19], [6.595, 2.558, 9.387], [3.847, 7.892, 7.744], [8.427, 0.376, 14.992], [3.892, 2.138, 5.72], [4.679, 3.568, 7.732], [0.535, 7.675, 8.078], [0.061, 2.708, 6.269], [9.111, 4.201, 12.356], [7.195, 4.681, 5.771], [7.486, 8.92, 6.358], [1.434, 8.998, 8.322], [0.747, 5.16, 5.258], [9.385, 0.073, 13.703], [3.81, 9.864, 5.898], [0.093, 7.051, 9.532], [8.18, 0.907, 10.925], [5.079, 9.533, 12.364], [3.264, 1.721, 12.239], [7.202, 4.192, 7.309], [10.064, 4.243, 5.92], [3.577, 2.701, 16.163], [5.029, 5.486, 11.241], [5.148, 2.332, 8.661], [7.341, 6.294, 5.71], [0.371, 0.977, 8.525], [4.337, 2.611, 11.452], [2.19, 0.173, 10.247], [2.702, 7.331, 5.386], [9.688, 4.899, 7.371], [8.979, 2.593, 8.345], [5.714, 4.137, 5.293], [4.489, 6.654, 12.189], [4.162, 4.191, 11.667], [8.449, 4.743, 9.712], [9.943, 1.676, 7.393], [6.609, 5.153, 11.488], [5.21, 1.019, 7.674], [5.782, 0.318, 10.182], [9.98, 0.933, 23.9], [1.252, 9.739, 15.706], [8.794, 1.797, 18.505], [1.231, 3.327, 21.884], [2.983, 4.744, 22.365], [1.23, 2.081, 23.471], [8.236, 7.326, 23.475], [1.099, 7.527, 20.004], [6.482, 4.745, 22.364], [7.999, 3.491, 19.56], [6.624, 9.586, 20.308], [7.884, 7.73, 20.009], [6.462, 4.471, 20.318], [2.792, 8.374, 16.029], [3.197, 7.337, 20.098], [8.242, 8.575, 21.892], [1.503, 5.797, 18.858], [1.232, 5.854, 22.084], [9.983, 9.99, 22.378], [1.234, 8.576, 21.891], [1.277, 3.8, 19.662], [0.549, 3.644, 17.721], [9.986, 8.622, 23.854], [2.982, 8.624, 23.848], [8.232, 2.079, 23.47], [2.98, 3.376, 23.84], [6.859, 7.596, 16.523], [3.621, 5.958, 18.703], [9.981, 3.375, 23.845], [4.731, 0.606, 22.081], [7.848, 4.397, 17.828], [2.18, 7.736, 14.226], [6.485, 1.86, 19.573], [0.377, 5.016, 14.821], [5.79, 9.185, 16.114], [0.719, 5.419, 16.737], [4.734, 5.858, 22.076], [1.197, 1.016, 17.666], [6.479, 3.375, 23.836], [2.441, 2.128, 19.682], [2.98, 9.992, 22.374], [2.311, 1.115, 16.04], [2.987, 6.181, 23.893], [5.991, 7.153, 19.527], [8.234, 0.602, 22.085], [9.898, 4.188, 20.235], [10.073, 10.425, 20.337], [8.482, 8.861, 18.515], [2.981, 0.936, 23.896], [8.036, 5.581, 14.569], [1.23, 0.604, 22.087], [4.729, 3.332, 21.881], [6.481, 9.993, 22.373], [3.778, 10.202, 16.156], [6.483, 6.182, 23.892], [5.856, 10.026, 17.967], [8.238, 3.326, 21.883], [8.234, 5.855, 22.081], [7.529, 0.234, 18.839], [4.728, 8.732, 19.578], [4.73, 2.082, 23.465], [4.735, 7.328, 23.471], [9.982, 6.18, 23.897], [9.983, 4.742, 22.369], [5.478, 4.762, 15.877], [1.234, 7.327, 23.476], [3.114, 4.594, 20.262], [6.484, 8.624, 23.845], [3.065, 9.963, 20.206], [4.733, 8.58, 21.889], [6.479, 0.935, 23.894], [1.336, 0.314, 19.546], [9.454, 6.43, 17.05], [8.576, 2.046, 15.073], [0.651, 1.525, 11.957], [9.944, 2.053, 16.792], [9.06, 10.372, 16.438], [4.58, 8.128, 14.866], [0.511, 9.177, 13.732], [9.728, 6.995, 20.147], [4.667, 2.878, 19.858], [9.975, 2.317, 13.395], [1.256, 7.346, 16.767], [9.724, 7.904, 14.836], [7.265, 5.652, 16.364], [6.918, 10.324, 14.972], [5.9, 2.242, 11.88], [4.034, 7.856, 17.731], [2.98, 5.288, 16.74], [0.927, 8.93, 18.646], [9.687, 6.142, 13.759], [9.97, 8.412, 16.894], [3.731, 8.212, 13.053], [0.817, 2.029, 15.057]]}, "structure_after_r2SCAN": {"cell_angstrom": [10.5, 10.5, 29.0], "elements": "O O O Si O O Si O O Si Si Si O O Si Si O Si O Si O Si Si Si O O Si O Si O O O Si Si O O Si O O Si O O Si O O O O O O O O O O Si O Si Si O O Si O O O O O O O O Si O O O O O O O Hf Hf Hf Hf Hf Hf O Hf O Hf O O O O Hf O Hf O O O Hf O O Hf O O O O O O Hf Hf O O O O Hf Hf O O O O O O O O O O Hf O O O O O Hf Hf Hf Hf O Hf O Hf O O O O O Hf O O O In O O In O In In O O Zr O O O O O Zr Zr Zr O", "tags": "1001000010000011101111011111001000101000010000101111001100011000011101012112222121111112122211222211221111112121212121112122212122112222121212211111111111111111111111", "positions_angstrom": [[2.102, 9.987, 12.695], [1.394, 6.51, 7.358], [8.62, 4.161, 5.1], [10.006, 7.616, 10.934], [8.257, 10.079, 8.64], [5.277, 7.773, 5.572], [3.845, 8.242, 6.14], [9.301, 0.424, 6.539], [4.838, 8.453, 9.972], [4.896, 7.31, 8.851], [1.675, 0.043, 8.726], [8.517, 4.153, 8.228], [9.757, 8.275, 7.272], [2.667, 0.768, 7.689], [8.356, 9.952, 10.258], [6.694, 1.585, 10.667], [4.376, 4.434, 18.106], [6.628, 7.547, 6.426], [4.666, 5.931, 9.671], [1.983, 0.819, 11.738], [4.077, 2.344, 9.873], [3.972, 4.411, 16.484], [4.367, 3.67, 6.143], [5.676, 9.416, 10.932], [9.721, 9.211, 10.694], [8.751, 6.65, 11.454], [8.138, 5.117, 11.239], [0.34, 7.559, 12.302], [2.022, 5.938, 5.975], [6.277, 7.185, 7.993], [7.24, 8.961, 10.916], [3.202, 4.806, 6.009], [3.911, 0.792, 6.678], [8.727, 9.536, 7.19], [6.588, 2.576, 9.386], [3.847, 7.892, 7.744], [8.282, 0.613, 14.912], [3.892, 2.138, 5.72], [4.679, 3.568, 7.732], [0.535, 7.675, 8.078], [0.061, 2.708, 6.269], [9.011, 4.282, 12.341], [7.195, 4.681, 5.771], [7.486, 8.92, 6.358], [1.434, 8.998, 8.322], [0.747, 5.16, 5.258], [9.232, 0.265, 13.624], [3.81, 9.864, 5.898], [0.095, 7.066, 9.537], [8.17, 0.962, 10.907], [4.98, 9.562, 12.347], [3.232, 1.764, 12.228], [7.202, 4.192, 7.309], [10.064, 4.243, 5.92], [3.398, 2.972, 16.071], [4.954, 5.541, 11.248], [5.148, 2.332, 8.661], [7.341, 6.294, 5.71], [0.371, 0.977, 8.525], [4.318, 2.647, 11.452], [2.186, 0.194, 10.242], [2.702, 7.331, 5.386], [9.688, 4.899, 7.371], [8.979, 2.593, 8.345], [5.714, 4.137, 5.293], [4.376, 6.701, 12.184], [4.126, 4.222, 11.674], [8.41, 4.771, 9.695], [9.943, 1.676, 7.393], [6.545, 5.25, 11.462], [5.21, 1.019, 7.674], [5.768, 0.344, 10.195], [9.82, 1.263, 23.869], [1.105, 9.967, 15.635], [8.62, 2.084, 18.418], [1.071, 3.657, 21.853], [2.823, 5.074, 22.334], [1.071, 2.411, 23.441], [8.076, 7.656, 23.444], [0.964, 7.835, 19.997], [6.323, 5.075, 22.334], [7.841, 3.789, 19.497], [6.472, 9.933, 20.272], [7.767, 8.082, 19.977], [6.293, 4.752, 20.267], [2.624, 8.594, 15.993], [3.053, 7.606, 20.051], [8.082, 8.905, 21.861], [1.307, 6.084, 18.831], [1.072, 6.184, 22.054], [9.823, 10.32, 22.347], [1.074, 8.906, 21.861], [1.098, 4.09, 19.632], [0.363, 3.899, 17.694], [9.826, 8.952, 23.823], [2.822, 8.954, 23.817], [8.072, 2.409, 23.439], [2.82, 3.706, 23.809], [6.689, 7.877, 16.482], [3.399, 6.24, 18.616], [9.821, 3.705, 23.814], [4.571, 0.936, 22.05], [7.639, 4.686, 17.765], [2.03, 7.871, 14.227], [6.309, 2.178, 19.499], [0.144, 5.207, 14.851], [5.611, 9.45, 16.045], [0.491, 5.69, 16.736], [4.574, 6.188, 22.046], [1.074, 1.266, 17.588], [6.32, 3.705, 23.805], [2.224, 2.424, 19.65], [2.82, 10.322, 22.343], [2.174, 1.35, 15.961], [2.827, 6.511, 23.862], [5.898, 7.484, 19.537], [8.074, 0.932, 22.055], [9.72, 4.49, 20.194], [9.93, 10.731, 20.298], [8.343, 9.198, 18.465], [2.822, 1.266, 23.865], [7.829, 5.865, 14.489], [1.07, 0.934, 22.056], [4.569, 3.662, 21.85], [6.322, 10.323, 22.342], [3.628, 10.433, 16.095], [6.324, 6.512, 23.861], [5.679, 10.275, 17.909], [8.078, 3.656, 21.853], [8.074, 6.185, 22.05], [7.322, 0.548, 18.771], [4.589, 9.003, 19.549], [4.57, 2.412, 23.435], [4.575, 7.658, 23.44], [9.823, 6.51, 23.866], [9.824, 5.072, 22.338], [5.263, 5.069, 15.795], [1.074, 7.657, 23.445], [2.955, 4.894, 20.219], [6.325, 8.954, 23.814], [2.902, 10.24, 20.161], [4.573, 8.91, 21.858], [6.32, 1.265, 23.863], [1.187, 0.598, 19.488], [9.243, 6.719, 17.031], [8.453, 2.269, 14.98], [0.614, 1.617, 11.898], [9.81, 2.298, 16.717], [8.937, 10.625, 16.35], [4.42, 8.324, 14.845], [0.362, 9.358, 13.684], [9.593, 7.312, 20.136], [4.536, 3.261, 19.821], [9.886, 2.459, 13.295], [1.069, 7.6, 16.741], [9.575, 8.116, 14.791], [7.057, 5.935, 16.293], [6.764, 10.574, 14.915], [5.881, 2.282, 11.881], [3.879, 8.098, 17.693], [2.755, 5.56, 16.658], [0.775, 9.2, 18.606], [9.53, 6.348, 13.744], [9.802, 8.689, 16.871], [3.587, 8.274, 13.035], [0.687, 2.244, 14.967]]}, "run_times": ["melt and quench of 2 cells with the learned potential PET-MAD, 64 runs (166 atoms): 2,356 to 4,833 s each on 4 vCPUs (AMD EPYC, Intel Xeon).", "r²SCAN relaxation, 128 runs (166 atoms): 92 to 1,070 s each on 16 vCPUs (AMD EPYC, Intel Xeon).", "HSE06 single point, 4 runs (166 atoms): 469 to 972 s each on 16 vCPUs (AMD EPYC, Intel Xeon)."]}